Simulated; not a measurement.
{"formula": "Ba2Sr3Ca3", "space_group": "Pmmm", "property": "Bader charges", "method": {"name": "r²SCAN, with Bader's analysis of the density", "program": "our DFT code", "known_error": "In our tests on over 100 crystals, our DFT code's and VASP's mean charges of an element differed by 0.01 e in the median, and by about 0.3 e at most, in perchlorates, where our DFT code's match a calculation with all the electrons."}, "notes": ["Sites are numbered by element in the order of the structure's list, and are given only where an element's atoms differ by 0.05 e or more.", "A Bader charge is not an oxidation state: in a salt it's usually smaller, and in an alloy it also counts how the atoms share the space.", "Our own script averages the atoms' charges, and gives any maximum of the density on a bond between two like atoms of a non-metal or metalloid to those atoms.", "Electrons between the atoms, as in an electride, count as an atom's unless the density has a maximum there."], "values": {"mean_charges_e": {"Ba": 0.59, "Sr": 0.46, "Ca": -0.85}, "charges_of_unlike_sites_e": {"Sr1": 0.31, "Sr2": 0.53, "Ca1": -1.11, "Ca2": -0.73, "Ca3": -0.71}, "mean_basin_volumes_Å3": {"Ba": 45.9, "Sr": 44.6, "Ca": 68.0}}, "structure": {"cell": {"a": 6.005, "b": 6, "c": 11.927}, "sites": [["Ba", "2q", 0, 0, 0.2556], ["Sr", "1e", 0, 0.5, 0], ["Sr", "2t", 0.5, 0.5, 0.2579], ["Ca", "1b", 0.5, 0, 0], ["Ca", "1d", 0.5, 0, 0.5], ["Ca", "1g", 0, 0.5, 0.5]], "relaxed_in": "r²SCAN", "starting_structure": "a calculated one from the Alexandria database"}, "ground_state": {"method": "r²SCAN", "program": "our DFT code", "energy_above_hull_meV_per_atom": 43, "magnetic_order": "none"}, "run_times": {"this_property": ["Our DFT code, r²SCAN single point with Bader charges (8 atoms, 196 k-points): 37 s on 4 vCPUs (AMD EPYC)."]}}